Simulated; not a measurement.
{"formula": "Ca2PbCl6", "space_group": "P-31m", "property": "spin–orbit splittings at the band edges", "method": {"name": "r²SCAN with spin–orbit coupling", "program": "dft", "known_error": "In our tests on 11 semiconductors with no atom heavier than tellurium, r²SCAN's split-off energies were typically 5% under the measured ones (in Carrier and Wei, arXiv:cond-mat/0403409), while its gaps are usually too narrow, and its spin splittings have had only one test against measurement (Sakano et al., arXiv:1205.3005)."}, "notes": ["The bands, and so the gap, were made self-consistent with spin–orbit coupling, with no atom moved.", "The crystal has an inversion, which with time reversal keeps every level twofold, so no band's spins are split.", "The ground state's gap with the coupling is from another run, whose band edges were sought in another way.", "Coordinates of k are in the reciprocal axes of the conventional cell.", "The remaining notes are on the crystal's structure and ground state.", "Without spin–orbit coupling, the gap in r²SCAN+rVV10 of a halide of Tl or Pb is typically about 10% too narrow.", "With spin–orbit coupling a gap in r²SCAN+rVV10 is usually too narrow, so it needn't be nearer the real one than the gap without."], "values": {"r²SCAN_gap_without_the_coupling_eV": 4.7, "r²SCAN_gap_with_the_coupling_eV": 3.69, "valence_top_at": "A", "conduction_bottom_at": "near k = (0.67, −0.33, 0.21)", "valence_spin_splitting_meV": 0, "valence_spin_splitting_coefficient_α_eV_Å": 0, "conduction_spin_splitting_meV": 0, "conduction_spin_splitting_coefficient_α_eV_Å": 0}, "structure": {"cell": {"a": 6.997, "c": 6.094}, "sites": [["Ca", "2c", "1/3", "2/3", 0], ["Pb", "1b", 0, 0, 0.5], ["Cl", "6k", 0.3494, 0, 0.2447]], "relaxed_in": "r²SCAN+rVV10", "starting_structure": "a calculated one from the Alexandria database"}, "ground_state": {"method": "r²SCAN+rVV10", "program": "dft", "energy_above_hull_meV_per_atom": 36, "magnetic_order": "none"}, "notes_on_the_results": {"notes": ["Without the coupling, the conduction edge at M has three levels within 730 meV. With it, the second pair of levels there lies 1.35 eV higher than the first, and the third 1.81 eV higher. The closest fit to one threefold level has a split-off energy of 1.50 eV. That doesn't count as a value, since levels so far apart may be unrelated, and fit by chance.", "Without the coupling, the valence edge isn't a threefold level that lies clear of the other bands, so it gets no split-off energy."]}, "run_times": {"this_property": ["r²SCAN single point, 2 runs (9 atoms): 8 s (4×4×4 k-mesh) and 12 s (150 k-points) on 4 vCPUs (Intel Xeon).", "r²SCAN single point with band energies, 2 runs (9 atoms, 4×4×4 k-mesh): 6 s (bands at 48 k-points) and 6 s (bands at 24 k-points) on 4 vCPUs (AMD EPYC).", "r²SCAN+SOC single point with band energies (9 atoms, 4×4×4 k-mesh, with a search for the band edges over many further k-points): 6 s on 16 vCPUs (AMD EPYC).", "Together these used 3.7 vCPU-minutes."]}}